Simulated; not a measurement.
{"material": "amorphous Si₈₂N₁₈ at 2.577 g/cm³", "nominal_atomic_percent": {"N": 18.0, "Si": 82.0}, "how_its_cells_were_made": "Learned potentials (NEPs) cooled 6 melts of about 100 atoms (starting temperature 2500 to 3000 K) at 4.9 to 340 K/ps, at the stated density. Of several coolings of each, the amorphous one of lowest energy was annealed by the learned potential PET-MAD. The amorphous ones were 6 from NEP89. VASP, in r²SCAN+rVV10 without spin, then relaxed each glass's atoms at 0 K. Springs hindered gas molecules from forming while it was hot, and where there is Si they also hinder any O from bonding to C or H. The density is an input. So fast a quench leaves far more dangling bonds than a real film has, and the composition may really crystallise or unmix.", "cell": "Number 4 of 6. One cell's values scatter about the glass's.", "atoms_in_the_cell": {"N": 18, "Si": 82}, "structure": {"method": "A learned potential's quench, last relaxed in r²SCAN+rVV10 by our DFT code.", "cubic_cell_side_angstrom": 11.808, "positions_angstrom": {"N": [[8.73, 1.7, 1.23], [11.2, 1.36, 3.01], [8.51, 9.49, 5.05], [7.26, 6.24, 1.06], [4.66, 6.52, 1.73], [6.76, 7.79, 3.32], [1.25, 2.91, 8.77], [5.91, 8.92, 9.14], [8.81, 0.21, 3.73], [6.35, 8.28, 6.25], [6.42, 10.43, 4.19], [5.27, 6.8, 10.83], [10.06, 11.14, 1.34], [3.21, 4.84, 10.17], [4.63, 10.33, 2.01], [0.66, 0.47, 7.25], [7.22, 11.11, 1.6], [5.42, 4.29, 0.02]], "Si": [[6.37, 5.4, 8.21], [10.14, 4.75, 4.89], [1.77, 3.8, 10.2], [0.26, 10.88, 8.32], [8.75, 7.61, 9.93], [6.93, 6.43, 6.23], [0.29, 7.06, 10.48], [1.4, 9.22, 7.04], [10.34, 7.98, 11.62], [5.91, 11.18, 2.74], [0.18, 1.18, 11.55], [0.44, 4.99, 1.7], [2.29, 7.77, 11.27], [11.71, 9.53, 5.34], [9.68, 2.06, 11.56], [0.05, 8.54, 3.22], [0.89, 2.05, 3.7], [3.47, 10.43, 7.0], [11.53, 0.18, 1.76], [5.66, 5.96, 0.46], [7.69, 7.79, 1.82], [8.98, 9.24, 8.27], [9.69, 2.82, 7.82], [1.73, 6.9, 6.99], [4.39, 1.28, 0.01], [5.2, 1.35, 3.81], [1.26, 10.27, 2.26], [6.67, 11.75, 6.81], [2.22, 2.24, 0.02], [5.98, 4.99, 4.64], [6.91, 1.48, 8.55], [8.68, 0.13, 1.99], [8.47, 4.41, 8.98], [7.06, 2.88, 4.24], [9.56, 4.31, 11.04], [5.31, 6.77, 3.34], [10.15, 5.27, 2.63], [3.85, 4.32, 5.16], [1.45, 6.66, 2.98], [5.84, 10.03, 10.54], [4.5, 8.37, 6.51], [5.38, 3.25, 8.29], [1.94, 3.25, 2.06], [5.38, 0.4, 9.87], [1.94, 1.58, 7.86], [0.01, 4.93, 11.25], [0.19, 0.05, 5.58], [6.77, 9.5, 7.7], [4.53, 3.74, 10.46], [4.55, 0.47, 5.86], [0.46, 3.83, 5.4], [7.66, 2.91, 1.93], [3.94, 6.47, 7.68], [7.48, 9.78, 0.43], [9.65, 6.23, 8.31], [9.75, 10.21, 11.67], [9.95, 10.96, 9.38], [4.21, 10.66, 0.34], [6.96, 8.87, 4.62], [0.11, 6.06, 8.38], [1.34, 11.41, 10.24], [2.04, 9.97, 0.03], [3.73, 6.55, 9.98], [3.13, 7.36, 1.59], [9.24, 6.53, 6.08], [9.7, 8.77, 6.09], [9.04, 2.8, 5.52], [4.02, 3.24, 3.04], [3.56, 7.9, 4.49], [2.16, 0.09, 4.2], [10.02, 7.56, 2.13], [7.9, 11.11, 4.87], [10.19, 1.1, 4.41], [3.39, 9.39, 2.78], [1.93, 5.66, 5.01], [8.43, 4.93, 1.14], [9.05, 1.25, 9.41], [5.47, 2.99, 1.22], [0.06, 3.73, 7.77], [6.44, 7.29, 9.65], [3.75, 2.53, 6.7], [3.28, 11.78, 8.95]]}}, "density": {"method": "It's an input.", "g_per_cm3": 2.58}, "pressure": {"method": "The static pressure at that density, in r²SCAN+rVV10 by our DFT code.", "known_error": "It was within 1.5 GPa of VASP's in 19 films. It depends on the quench, and isn't a prediction of a deposited film's stress.", "gpa": 2.8}, "thermal_conductivity": {"method": "Calculated by the harmonic theory of Allen and Feldman, in r²SCAN+rVV10 without spin, by our plane-wave PAW DFT code. That relaxed the cell's atoms again at its volume, to 0.003 eV/Å, and found its force constants by perturbation theory, at 500 eV and the k-point (¼, ¼, ¼). They were interpolated to 4×4×4 wavevectors. The long-ranged forces of the Born charges are left out in this cell, where the filled and empty levels at that k-point, which may be a defect's, lie within 0.5 eV, and the levels there are smeared by 0.05 eV. A mode's diffusivity sums its couplings to the others by the heat flux, and we gave that sum's delta function a Gaussian's standard deviation of 1.3 meV, which is four spacings of the lower half of the modes. The modes have Bose–Einstein statistics, and the structure is frozen at every temperature. Anharmonicity, the long free paths of sound waves, any electrons' heat and a film's interfaces are left out.", "known_error": "It failed its check, and can read far too low. For 17 films of silicon nitride, silicon and carbon at room temperature, it gave a median 0.7 of the measured value, and 0.4 to 1.0 for eight in ten. It told them apart no better than one constant does. Hydrogenated silicon came out at a third of the measured value, and a bulk diamond-like carbon at under a tenth. Three carbon films read 0.8 to 1.5 at room temperature, and 0.4 to 0.9 at 100 K.", "cautions": ["Some of these results are doubtful; see the notes after them."], "at_300_k_w_per_m_k": 0.828, "along_x_y_and_z_at_300_k_w_per_m_k": [0.846, 0.775, 0.863], "by_temperature_w_per_m_k": {"100 K": 0.447, "150 K": 0.619, "200 K": 0.723, "250 K": 0.787, "300 K": 0.828, "400 K": 0.874, "500 K": 0.898, "600 K": 0.912}, "notes_on_the_results": {"cautions": ["In this cell, halving or doubling the Gaussian changes the value at 100 K by 12%."]}}, "run_times": ["r²SCAN+rVV10 relaxation, perturbation theory and Allen–Feldman sums in our DFT code (100 atoms): 455 s on 16 vCPUs (AMD EPYC)."]}